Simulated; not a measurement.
{"formula": "Sc3Co2Ge7", "space_group": "Cmmm", "property": "electric field gradients and quadrupole couplings", "method": {"name": "r²SCAN", "program": "dft", "known_error": "In our tests on 74 crystals, 83 quadrupole couplings of various elements lay typically 10% from the measured ones, and within 25% four times in five, though small ones can be far off."}, "notes": ["The gradients are for atoms at rest. Vzz is the tensor's principal value of largest size. A coupling is the size of eQVzz/h, for the isotope's tabulated quadrupole moment Q (Stone, IAEA, INDC(NDS)-0833, 2021). A site's number counts its element's sites in the structure's order.", "The remaining notes are on the crystal's structure and ground state.", "r²SCAN puts the magnetic metals Cr, Fe and Co too low in energy beside many of their compounds, so one that has been made can seem unstable, most of all where that element is among its competing phases."], "caution": "Some of these results are doubtful; see the notes after them.", "values": {"sites": {"Sc1": {"Vzz_1e21_V_per_m2": -0.89, "asymmetry": 0.8, "Vzz_axis": "along b (towards a neighbouring Co)", "isotope": "45Sc", "quadrupole_coupling_size_MHz": 4.76, "highest_NQR_line_MHz": 0.949}, "Sc2": {"Vzz_1e21_V_per_m2": -0.28, "asymmetry": 0.3, "Vzz_axis": "along b", "isotope": "45Sc", "quadrupole_coupling_size_MHz": 1.5, "highest_NQR_line_MHz": 0.319}, "Co": {"Vzz_1e21_V_per_m2": -0.98, "asymmetry": 0.58, "isotope": "59Co", "quadrupole_coupling_size_MHz": 9.95, "highest_NQR_line_MHz": 2.06}, "Ge1": {"Vzz_1e21_V_per_m2": 7.09, "asymmetry": 0.23, "isotope": "73Ge", "quadrupole_coupling_size_MHz": 33.6, "highest_NQR_line_MHz": 5.58}, "Ge2": {"Vzz_1e21_V_per_m2": 8.85, "asymmetry": 0.82, "isotope": "73Ge", "quadrupole_coupling_size_MHz": 41.9, "highest_NQR_line_MHz": 6.6}, "Ge3": {"Vzz_1e21_V_per_m2": 13.8, "asymmetry": 0.58, "isotope": "73Ge", "quadrupole_coupling_size_MHz": 65.4, "highest_NQR_line_MHz": 10.6}, "Ge4": {"Vzz_1e21_V_per_m2": 17.0, "asymmetry": 0.37, "isotope": "73Ge", "quadrupole_coupling_size_MHz": 80.4, "highest_NQR_line_MHz": 13.2}}}, "structure": {"cell": {"a": 4.106, "b": 24.311, "c": 4.014}, "sites": [["Sc", "2a", 0, 0, 0], ["Sc", "4j", 0, 0.3161, 0.5], ["Co", "4i", 0, 0.1293, 0], ["Ge", "2c", 0.5, 0, 0.5], ["Ge", "4i", 0, 0.221, 0], ["Ge", "4i", 0, 0.4107, 0], ["Ge", "4j", 0, 0.0871, 0.5]], "relaxed_in": "r²SCAN", "starting_structure": "a calculated one from the Alexandria database"}, "ground_state": {"method": "r²SCAN", "program": "dft", "energy_above_hull_meV_per_atom": 71, "magnetic_order": "none"}, "notes_on_the_results": {"notes": ["At Sc1, a coarser mesh of k-points changes the gradient by 5%.", "At Co, Ge1, Ge2, Ge3 and Ge4, a coarser mesh of k-points may change the gradient by up to a quarter, or by 0.04 × 10²¹ V/m² where it is small.", "Where the asymmetry is near 1, Vzz's sign and axis say little."]}, "run_times": {"this_property": ["r²SCAN single point with electric field gradients, 2 runs (12 atoms): 11 s (528 k-points) and 17 s (960 k-points) on 16 vCPUs (AMD EPYC)."]}}